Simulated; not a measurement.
{"material": "amorphous In₃₈Al₂₅Zn₁₉Sn₁₈ oxide", "family": "amorphous oxide semiconductors", "design": {"base": "In", "second": "Sn", "second_percent": 18, "third": "Zn", "third_percent": 19, "fourth": "Al", "fourth_percent": 25}, "nominal_atomic_percent": {"Al": 10.02, "In": 15.23, "O": 59.92, "Sn": 7.21, "Zn": 7.62}, "method": "One cell of this glass, which learned potentials quenched from the melt and DFT then relaxed. One cell's values scatter about the glass's. Springs kept the hot anions from pairing. So fast a quench leaves more disorder than a real glass has, and the composition may really crystallise or unmix. VASP then calculated the cells in r²SCAN+rVV10 at one k-point, without spin. A cell counts as relaxed if no force is over 0.15 eV/Å. A learned potential proposes how the ions follow a strain or a field, and directions in which it slides are pinned. That can leave one cell's modulus a fifth too high. The moduli are Voigt's averages, an upper bound. Neighbours are counted within 1.32 times the cation's usual distance to its three nearest anions, and their means are over the cations. The mean bond length averages each kind of bond's median. The formation energy is from the elements' crystals and molecules, whose runs had their own cutoff and k-meshes, with no correction. The electrons' responses are plain r²SCAN's. ε∞ is from our DFT code, by perturbation theory on a 3×3×3 mesh, with the cells as VASP had relaxed them. The ions' part of κ is VASP's, with Born charges from a finite field at one k-point. The spectrum is VASP's, of independent electrons on a 3×3×3 mesh, with the empty bands raised by HSE06's shift. Tauc's line is fitted where α is 30,000 to 200,000 per cm, and no gap is given where it ends well below the cells' lowest transitions. The index is at 633 nm, from our DFT code's ε∞, with that spectrum's dispersion.", "check_against_measurements": {"summary": "Against measurements on dense films and bulk glasses of oxides and oxynitrides, this method's mean error, and its root-mean-square error in a change, were: density 1% low and 5% (45 cases); Young's modulus 18% low and 21% (29 cases); index 1% high and 3% (34 cases); dielectric constant κ 3% low and 37% (76 cases); Tauc gap 13% low and 23% (31 cases, and 1 with no value). Over amorphous materials of all sorts, they were 1% high and 2% for 50 bond lengths, and 1% high and 13% for 53 coordination numbers. No formation energy or thermal conductivity was compared. Those cases had ε∞ from VASP's finite field at one k-point, so the index and κ with our DFT code's ε∞ haven't been compared with measurements.", "properties": {"density": {"bar": "met", "least_change_taken_as_resolved": "12%"}, "Young's modulus": {"bar": "missed, with an error in a change of 21% (23% among films), against a bar of 11% and 64% for predicting no change", "least_change_taken_as_resolved": "26%"}, "refractive index": {"bar": "missed, with an error in a change of 4.1% among films, against a bar of 3.5% and 19% for predicting no change", "least_change_taken_as_resolved": "7%"}, "dielectric constant κ": {"bar": "missed, with an error in a change of 37% (45% among films), against a bar of 15% and 90% for predicting no change", "least_change_taken_as_resolved": "57%"}, "mean bond length": {"bar": "missed, with an error in a change of 2.7% among films, against a bar of 2% and 22% for predicting no change", "least_change_taken_as_resolved": "4%"}, "mean coordination number": {"bar": "missed, with an error in a change of 13% (15% among films), against a bar of 10% and 69% for predicting no change", "least_change_taken_as_resolved": "17%"}}}, "atoms_in_the_cell": {"Al": 10, "In": 14, "O": 59, "Sn": 8, "Zn": 7}, "density_g_per_cm3": 5.898, "youngs_modulus_gpa": 115.809, "mean_coordination": 5.282, "mean_bond_length_angstrom": 2.036, "formation_energy_ev_per_atom": -2.1, "static_dielectric_constant": 16.778, "refractive_index": 2.052, "bulk_modulus_gpa": 126.677, "shear_modulus_gpa": 42.968, "electronic_dielectric_constant": 4.019, "hse06_gap_between_levels_at_gamma_ev": 2.151, "failures": [], "structure_from_the_learned_potential": {"cubic_cell_side_angstrom": 10.613, "positions_angstrom": {"Al": [[8.093, 2.34, 8.936], [3.228, 3.62, 7.632], [9.217, 1.652, 6.493], [7.802, 4.022, 6.101], [8.485, 6.299, 2.769], [2.513, 9.875, 7.527], [3.632, 7.39, 1.181], [1.009, 5.405, 1.263], [5.151, 10.555, 5.666], [10.202, 3.904, 3.918]], "In": [[8.262, 3.488, 0.914], [9.851, 6.677, 5.909], [5.828, 6.516, 5.277], [0.685, 7.859, 3.064], [5.131, 0.916, 8.849], [2.518, 2.928, 1.827], [9.827, 9.802, 8.182], [2.311, 5.086, 4.466], [10.258, 0.867, 1.978], [5.156, 4.396, 9.588], [2.658, 8.168, 5.435], [7.754, 1.789, 3.648], [5.414, 4.757, 2.137], [5.011, 8.019, 8.668]], "O": [[8.48, 5.39, 6.942], [6.531, 10.119, 2.197], [1.074, 4.445, 2.803], [0.714, 6.191, 10.271], [8.254, 7.965, 1.763], [3.297, 5.22, 8.309], [6.213, 8.809, 10.193], [8.832, 2.933, 5.077], [1.598, 9.386, 4.136], [6.182, 4.401, 5.411], [0.14, 1.216, 5.643], [6.164, 2.859, 2.952], [6.044, 6.214, 9.389], [0.684, 4.085, 5.323], [3.317, 3.288, 5.874], [10.16, 6.431, 1.849], [3.461, 9.158, 1.443], [3.004, 1.018, 1.087], [4.138, 3.983, 0.725], [6.196, 7.462, 7.023], [7.477, 5.226, 1.73], [6.072, 1.469, 5.461], [0.604, 0.899, 0.028], [0.963, 8.692, 9.566], [7.911, 2.733, 7.266], [0.896, 9.57, 6.952], [8.853, 8.093, 7.318], [4.199, 0.867, 3.764], [9.82, 1.446, 8.308], [9.018, 9.5, 10.094], [1.254, 1.686, 3.061], [9.24, 5.406, 4.125], [5.535, 0.866, 0.28], [9.513, 8.323, 4.368], [8.883, 0.09, 3.48], [5.454, 10.033, 7.41], [1.748, 2.752, 7.994], [3.798, 3.972, 3.384], [0.422, 9.278, 1.486], [8.676, 6.615, 9.929], [9.444, 3.588, 9.651], [7.279, 0.756, 8.968], [3.074, 8.117, 7.527], [8.458, 1.3, 0.88], [3.073, 10.556, 9.044], [3.344, 10.372, 5.979], [2.207, 6.657, 1.912], [3.838, 6.578, 4.831], [6.232, 9.35, 4.91], [1.138, 6.82, 4.868], [8.658, 10.582, 6.4], [0.504, 6.165, 7.617], [7.166, 7.024, 3.833], [1.255, 3.747, 0.355], [5.16, 6.755, 1.679], [4.612, 2.822, 8.309], [6.944, 3.313, 9.946], [3.451, 7.416, 10.036], [9.391, 2.942, 2.588]], "Sn": [[2.012, 10.044, 0.161], [9.938, 7.874, 0.248], [1.993, 6.778, 8.791], [4.633, 0.174, 1.902], [4.938, 2.866, 4.652], [7.678, 8.99, 3.498], [7.309, 10.409, 0.142], [0.539, 2.517, 9.518]], "Zn": [[9.848, 5.404, 8.887], [1.383, 2.496, 6.04], [10.338, 9.958, 5.247], [2.27, 0.542, 4.187], [7.65, 6.706, 8.209], [6.795, 7.087, 0.467], [7.273, 9.244, 6.734]]}}, "structure_relaxed_by_dft": {"cubic_cell_side_angstrom": 10.599, "positions_angstrom": {"Al": [[8.083, 2.339, 8.92], [3.226, 3.626, 7.622], [9.205, 1.648, 6.478], [7.797, 4.017, 6.082], [8.474, 6.288, 2.768], [2.507, 9.874, 7.508], [3.629, 7.382, 1.184], [1.005, 5.396, 1.264], [5.142, 10.544, 5.661], [10.184, 3.892, 3.915]], "In": [[8.236, 3.47, 0.924], [9.839, 6.665, 5.904], [5.817, 6.51, 5.266], [0.684, 7.843, 3.058], [5.13, 0.918, 8.839], [2.516, 2.925, 1.825], [9.811, 9.788, 8.161], [2.303, 5.078, 4.464], [10.253, 0.86, 1.979], [5.146, 4.391, 9.582], [2.645, 8.155, 5.43], [7.742, 1.765, 3.645], [5.41, 4.759, 2.148], [5.0, 8.009, 8.655]], "O": [[8.47, 5.381, 6.939], [6.521, 10.108, 2.21], [1.064, 4.438, 2.804], [0.717, 6.187, 10.259], [8.248, 7.962, 1.762], [3.293, 5.228, 8.297], [6.2, 8.797, 10.181], [8.824, 2.919, 5.064], [1.614, 9.37, 4.113], [6.175, 4.393, 5.396], [0.148, 1.211, 5.621], [6.161, 2.854, 2.94], [6.028, 6.207, 9.379], [0.674, 4.084, 5.328], [3.313, 3.283, 5.868], [10.142, 6.417, 1.847], [3.464, 9.148, 1.449], [3.005, 1.025, 1.066], [4.131, 3.983, 0.731], [6.177, 7.451, 7.011], [7.467, 5.22, 1.723], [6.077, 1.463, 5.445], [0.602, 0.896, 0.027], [0.961, 8.683, 9.542], [7.906, 2.735, 7.253], [0.896, 9.544, 6.927], [8.847, 8.076, 7.307], [4.192, 0.887, 3.758], [9.816, 1.447, 8.287], [9.009, 9.483, 10.077], [1.257, 1.688, 3.057], [9.213, 5.392, 4.126], [5.531, 0.864, 0.282], [9.495, 8.291, 4.357], [8.887, 0.072, 3.48], [5.44, 10.017, 7.4], [1.75, 2.76, 7.988], [3.795, 3.976, 3.383], [0.43, 9.267, 1.482], [8.664, 6.601, 9.912], [9.425, 3.572, 9.646], [7.281, 0.75, 8.957], [3.074, 8.117, 7.512], [8.445, 1.287, 0.896], [3.061, 10.549, 9.028], [3.336, 10.394, 5.971], [2.21, 6.641, 1.913], [3.828, 6.567, 4.828], [6.202, 9.327, 4.897], [1.133, 6.808, 4.865], [8.636, 10.568, 6.378], [0.508, 6.16, 7.601], [7.146, 7.011, 3.817], [1.255, 3.747, 0.349], [5.158, 6.75, 1.684], [4.61, 2.821, 8.293], [6.928, 3.305, 9.933], [3.442, 7.424, 10.026], [9.379, 2.929, 2.587]], "Sn": [[2.012, 10.027, 0.161], [9.926, 7.859, 0.243], [1.986, 6.784, 8.777], [4.627, 0.186, 1.903], [4.929, 2.854, 4.64], [7.661, 8.973, 3.497], [7.304, 10.386, 0.146], [0.54, 2.512, 9.505]], "Zn": [[9.83, 5.381, 8.865], [1.388, 2.49, 6.034], [10.316, 9.941, 5.215], [2.254, 0.554, 4.214], [7.625, 6.695, 8.199], [6.796, 7.067, 0.467], [7.257, 9.22, 6.734]]}}, "run_times": ["r²SCAN response to a field in our DFT code, 4 runs (95 to 102 atoms): 24 to 28 s each on one H100."]}